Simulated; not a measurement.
{"formula": "K3NdDy2O6", "space_group": "C2/m", "property": "band gap", "method": {"name": "HSE06, without phonons or spin–orbit coupling", "program": "our DFT code", "known_error": "In our tests on crystals other than halides to which it gave 4 to 6 eV, HSE06 missed 14 measured band gaps by 0.4 eV on average, nearly always too narrow, and 28 edges of absorption by as much, either way."}, "notes": ["Real 4f levels can lie within the gap, and absorb light below it.", "Coordinates of k are in the reciprocal axes of the conventional cell.", "The remaining notes are on the crystal's structure and ground state.", "Nd and Dy are calculated as trivalent, with their 4f electrons held in the core, so those moments and levels are left out. Their PAW files are pslibrary's, regenerated with an added f projector that was set by agreement with VASP."], "structure": {"cell": {"a": 6.079, "b": 10.53, "c": 6.534, "beta": 108.06}, "sites": [["K", "2a", 0, 0, 0], ["K", "4g", 0, 0.3318, 0], ["Nd", "2d", 0, 0.5, 0.5], ["Dy", "4h", 0, 0.1666, 0.5], ["O", "4i", 0.2182, 0, 0.6886], ["O", "8j", 0.235, 0.3277, 0.6883]], "relaxed_in": "r²SCAN", "starting_structure": "a calculated one from the Alexandria database"}, "values": {"band_gap_eV": 5.35, "gap_type": "indirect", "valence_top_at": "Γ", "conduction_bottom_at": "zone-boundary point k = (0, 1, 0)", "least_direct_gap_eV": 5.46, "least_direct_gap_at": "zone-boundary point k = (0.5, 0.5, −0.5)"}, "ground_state": {"method": "r²SCAN", "program": "our DFT code", "energy_above_hull_meV_per_atom": 6, "band_gap_eV": 4.32, "magnetic_order_without_4f_moments": "none"}, "run_times": {"this_property": ["Our DFT code, HSE06 single point with band energies (12 atoms, 3×3×3 k-mesh, bands at 7 k-points): 65 s on 16 vCPUs (Intel Xeon)."]}}